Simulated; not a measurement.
{"formula": "PuP5", "space_group": "P2_1/m", "property": "band gap", "method": {"name": "HSE06, without phonons or spin–orbit coupling", "program": "dft", "known_error": "We have no test on such magnets, and in our tests on four magnetic dioxides of actinides HSE06 missed the measured gap by 0.3 eV on average."}, "notes": ["Spin–orbit coupling, which is left out, splits the 5f bands of plutonium, and may change this gap markedly.", "HSE06's band edges were sought on its k-mesh, at points where the ground state's bands lie at or near their edges, and where its own levels pointed to a narrower gap. So a place that symmetry doesn't fix is usually taken from those bands, and is only rough.", "HSE06 with spin–orbit coupling isn't set up here for magnets.", "Coordinates of k are in the reciprocal axes of the conventional cell.", "The remaining notes are on the crystal's structure and ground state.", "A partly filled 5f shell has several states in r²SCAN, and a calculation can end in one that is up to 0.1 eV per atom above the lowest, with another gap and another ranking of the magnetic orders.", "The ground state's two gaps alone don't show whether spin–orbit coupling has inverted the bands.", "r²SCAN can choose the wrong magnetic order, or give one to a crystal that really has none."], "caution": "The crystal's structure or ground state is in some doubt; see the notes after the results.", "values": {"band_gap_eV": 0.52, "gap_type": "indirect", "valence_top_at": "zone-boundary point k = (0.5, 0, −0.5)", "conduction_bottom_at": "near k = (0, 0.28, 0.5)", "least_direct_gap_eV": 1.29, "least_direct_gap_at": "zone-boundary point k = (0, 0, 0.5)", "band_gap_with_spin_orbit_eV": null}, "structure": {"cell": {"a": 4.642, "b": 9.58, "c": 5.546, "beta": 108.56}, "sites": [["Pu", "2e", 0.11, 0.25, 0.3968], ["P", "2e", 0.2656, 0.25, 0.9332], ["P", "4f", 0.2942, 0.5573, 0.3902], ["P", "4f", 0.3747, 0.5938, 0.0246]], "relaxed_in": "r²SCAN", "starting_structure": "a calculated one from the Alexandria database"}, "ground_state": {"method": "r²SCAN", "program": "dft", "energy_above_hull_meV_per_atom": 5, "band_gap_eV": 0.21, "band_gap_with_spin_orbit_eV": 0.07, "magnetic_order": "antiferromagnetic"}, "notes_on_the_results": {"notes": ["The remaining notes are on the crystal's structure and ground state.", "The crystal lies 5 meV per atom above another structure of this formula, one built by analogy with a form of SmP₅, in space group P2_1/m too, with much the same sites but 4% larger in volume.", "The ground state's moments on plutonium are the spins alone, without the orbital moments that spin–orbit coupling brings. The real moments on plutonium, and their order, may be quite different, or they may vanish."]}, "run_times": {"this_property": ["HSE06 single point with band energies, 2 runs (12 atoms, 40 k-points, bands at 9 k-points, spin-polarised): 3.5 to 11 min each on 16 vCPUs.", "PBEsol+U single point, 2 runs (12 atoms, 12 k-points, spin-polarised): 25 to 32 s each on 4 vCPUs (Intel Xeon).", "PBEsol+U search for the lowest filling of the orbitals (12 atoms, 12 k-points, spin-polarised, light settings): 45 s on 4 vCPUs (Intel Xeon).", "Together these used 4.1 vCPU-hours."]}}